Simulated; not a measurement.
{"series": "Core levels after adsorption of AsH3 on the bare nonpolar faces of hexagonal semiconductors", "what_changes": "the compound", "about": "These values are gathered from the members' own records, and the series may have further members that aren't given here. A pair of members is compared in the methods that have both. The methods disagree on it if two put it in opposite orders, each by more than any stated margin, and it's otherwise too close to tell if one is within that margin. Signs are counted likewise. A percentage is null where the mean size is within the margin. Agreement between methods doesn't show that they're right.", "quantities": [{"quantity": "As 3d5/2 binding energy from the clean face's vacuum level, in eV", "methods_and_checks": ["Plane-wave PAW DFT in VASP 6.6.1, as the difference of total energies with and without a core hole, corrected on a surface for the hole's periodic images. Each functional takes the same structure, which r²SCAN+rVV10 in our DFT code relaxed, mostly from a learned potential's proposal. Each element's binding energies are tied to one measured line, so the functionals' agreement on their size shows little, and it's their changes between members that test them. The runs have a frozen core, and on our test molecules r²SCAN's 2p shifts of Al, Si, P and S were on average 6 to 7% larger than all-electron PySCF's, by up to 0.6 eV, and some metals' were off by as large a share or more. A small shift whose initial- and final-state parts nearly cancel can be off by a larger one. A member with unlike atoms of an element gives the sort that its note names. Unless the quantity names an element, that atom can be of another element from one member to the next, as the one that binds comes first. Outside metals each face has its own zero, its vacuum level, so a change of binding energy between faces includes that of their potentials, and spectra wouldn't show it as it stands. Members can differ in their site and coverage, and their own records have the known errors."], "members": [{"member": "bare AlN(10-10)", "note": "3d5/2 of As in AsH3, bonded to 3 H, and to Al of the surface; its sort is unchecked against measurements", "r²SCAN": 48.48, "HSE06": 48.53, "PBEsol": 48.34}, {"member": "bare GaN(10-10)", "note": "3d5/2 of As in AsH3, bonded to 3 H, and to Ga of the surface; its sort is unchecked against measurements", "r²SCAN": 48.57, "HSE06": 48.6, "PBEsol": 48.42}], "agreement": {"margin": 0.1, "all methods": {"on_each_member's_sign": {"agree": 2, "disagree": 0}, "on_each_pair's_order": {"agree": 0, "disagree": 0, "too_close_to_tell": 1}}, "HSE06 against r²SCAN": {"on_each_member's_sign": {"agree": 2, "disagree": 0}, "on_each_pair's_order": {"agree": 0, "disagree": 0, "too_close_to_tell": 1}, "mean_difference": 0.04, "mean_absolute_difference_as_percent_of_the_mean_size": 0.1, "mean_absolute_difference_in_changes_between_members_as_percent_of_their_mean_size": null}, "PBEsol against r²SCAN": {"on_each_member's_sign": {"agree": 2, "disagree": 0}, "on_each_pair's_order": {"agree": 0, "disagree": 0, "too_close_to_tell": 1}, "mean_difference": -0.145, "mean_absolute_difference_as_percent_of_the_mean_size": 0.3, "mean_absolute_difference_in_changes_between_members_as_percent_of_their_mean_size": null}}}, {"quantity": "shift from free AsH3's As bonded to 3 H, in eV", "methods_and_checks": ["Plane-wave PAW DFT in VASP 6.6.1, as the difference of total energies with and without a core hole, corrected on a surface for the hole's periodic images. Each functional takes the same structure, which r²SCAN+rVV10 in our DFT code relaxed, mostly from a learned potential's proposal. Each element's binding energies are tied to one measured line, so the functionals' agreement on their size shows little, and it's their changes between members that test them. The runs have a frozen core, and on our test molecules r²SCAN's 2p shifts of Al, Si, P and S were on average 6 to 7% larger than all-electron PySCF's, by up to 0.6 eV, and some metals' were off by as large a share or more. A small shift whose initial- and final-state parts nearly cancel can be off by a larger one. A member with unlike atoms of an element gives the sort that its note names. Unless the quantity names an element, that atom can be of another element from one member to the next, as the one that binds comes first. Outside metals each face has its own zero, its vacuum level, so a change of binding energy between faces includes that of their potentials, and spectra wouldn't show it as it stands. Members can differ in their site and coverage, and their own records have the known errors."], "members": [{"member": "bare AlN(10-10)", "note": "3d5/2 of As in AsH3, bonded to 3 H, and to Al of the surface; counted from free AsH3's As bonded to 3 H; its sort is unchecked against measurements", "r²SCAN": -0.46, "HSE06": -0.42, "PBEsol": -0.56}, {"member": "bare GaN(10-10)", "note": "3d5/2 of As in AsH3, bonded to 3 H, and to Ga of the surface; counted from free AsH3's As bonded to 3 H; its sort is unchecked against measurements", "r²SCAN": -0.38, "HSE06": -0.34, "PBEsol": -0.48}], "agreement": {"margin": 0.1, "all methods": {"on_each_member's_sign": {"agree": 2, "disagree": 0}, "on_each_pair's_order": {"agree": 0, "disagree": 0, "too_close_to_tell": 1}}, "HSE06 against r²SCAN": {"on_each_member's_sign": {"agree": 2, "disagree": 0}, "on_each_pair's_order": {"agree": 0, "disagree": 0, "too_close_to_tell": 1}, "mean_difference": 0.04, "mean_absolute_difference_as_percent_of_the_mean_size": 9.5, "mean_absolute_difference_in_changes_between_members_as_percent_of_their_mean_size": null}, "PBEsol against r²SCAN": {"on_each_member's_sign": {"agree": 2, "disagree": 0}, "on_each_pair's_order": {"agree": 0, "disagree": 0, "too_close_to_tell": 1}, "mean_difference": -0.1, "mean_absolute_difference_as_percent_of_the_mean_size": 23.8, "mean_absolute_difference_in_changes_between_members_as_percent_of_their_mean_size": null}}}, {"quantity": "shift from the substrate's own line, of a surface atom that the species has changed, in eV", "methods_and_checks": ["Plane-wave PAW DFT in VASP 6.6.1, as the difference of total energies with and without a core hole, corrected on a surface for the hole's periodic images. Each functional takes the same structure, which r²SCAN+rVV10 in our DFT code relaxed, mostly from a learned potential's proposal. Each element's binding energies are tied to one measured line, so the functionals' agreement on their size shows little, and it's their changes between members that test them. The runs have a frozen core, and on our test molecules r²SCAN's 2p shifts of Al, Si, P and S were on average 6 to 7% larger than all-electron PySCF's, by up to 0.6 eV, and some metals' were off by as large a share or more. A small shift whose initial- and final-state parts nearly cancel can be off by a larger one. A member with unlike atoms of an element gives the sort that its note names. Unless the quantity names an element, that atom can be of another element from one member to the next, as the one that binds comes first. Outside metals each face has its own zero, its vacuum level, so a change of binding energy between faces includes that of their potentials, and spectra wouldn't show it as it stands. Members can differ in their site and coverage, and their own records have the known errors."], "members": [{"member": "bare AlN(10-10)", "note": "2p3/2 of surface Al bonded to 3 N, and to As of the species; its sort is unchecked against measurements", "r²SCAN": 0.44, "HSE06": 0.49, "PBEsol": 0.43}, {"member": "bare GaN(10-10)", "note": "2p3/2 of surface Ga bonded to 3 N, and to As of the species; its sort is unchecked against measurements", "r²SCAN": 0.41, "HSE06": 0.46, "PBEsol": 0.39}], "agreement": {"margin": 0.1, "all methods": {"on_each_member's_sign": {"agree": 2, "disagree": 0}, "on_each_pair's_order": {"agree": 0, "disagree": 0, "too_close_to_tell": 1}}, "HSE06 against r²SCAN": {"on_each_member's_sign": {"agree": 2, "disagree": 0}, "on_each_pair's_order": {"agree": 0, "disagree": 0, "too_close_to_tell": 1}, "mean_difference": 0.05, "mean_absolute_difference_as_percent_of_the_mean_size": 11.8, "mean_absolute_difference_in_changes_between_members_as_percent_of_their_mean_size": null}, "PBEsol against r²SCAN": {"on_each_member's_sign": {"agree": 2, "disagree": 0}, "on_each_pair's_order": {"agree": 0, "disagree": 0, "too_close_to_tell": 1}, "mean_difference": -0.015, "mean_absolute_difference_as_percent_of_the_mean_size": 3.5, "mean_absolute_difference_in_changes_between_members_as_percent_of_their_mean_size": null}}}]}